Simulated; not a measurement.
{"formula": "Na2Mg2FeH8", "space_group": "Pbam", "property": "large polarons", "method": {"name": "r²SCAN, by Fröhlich's model and Feynman's solution of it, from the band masses, the Born charges and the vibrations at Γ", "program": "dft", "known_error": "In our tests on six simple semiconductors and halides, the electrons' coupling lay within 20% of the value that follows from measurements in five (listed by Devreese, arXiv:cond-mat/0004497) and was half of it in CuCl (whose measured phonon we took from memory), and holes, edges of d or f bands and compounds of Pb, Bi or Po weren't tested."}, "notes": ["Masses are in electron masses, at the polar phonons' energy from each band edge, and α is the Fröhlich coupling. The model leaves out short-range forces, which can trap a carrier whatever its α.", "Here k is in the reciprocal vectors of the cell that is given.", "The remaining notes are on the crystal's structure and ground state.", "The gap in r²SCAN is typically 20 to 30% too narrow, by our tests."], "values": {"electron_frohlich_coupling": 3.03, "electron_polaron_binding_meV": 204, "electron_polaron_mass_m_e": 2.6, "hole_frohlich_coupling": 8.53, "hole_polaron_binding_meV": null, "hole_polaron_mass_m_e": null, "mean_longitudinal_polar_phonon_meV": 64}, "structure": {"cell": {"a": 5.243, "b": 10.894, "c": 4.435}, "sites": [["Na", "4g", 0.0007, 0.3598, 0], ["Mg", "4h", 0.0371, 0.129, 0.5], ["Fe", "2a", 0, 0, 0], ["H", "4g", 0.0336, 0.1454, 0], ["H", "4h", 0.1449, 0.7191, 0.5], ["H", "8i", 0.216, 0.9882, 0.2436]], "relaxed_in": "r²SCAN", "starting_structure": "a calculated one from the Materials Cloud three-dimensional crystals database, as copied in the data set Massive Atomic Diversity"}, "ground_state": {"method": "r²SCAN", "program": "dft", "energy_above_hull_meV_per_atom": 0, "magnetic_order": "none"}, "notes_on_the_results": {"notes": ["ε∞ is 3.56 and ε₀ is 9.63, and 1/ε∞ − 1/ε₀, as a mean over directions, is 0.176. The longitudinal polar modes that screen most lie between 26 and 184 meV. One mean stands for them only roughly.", "Electrons, at the zone-boundary point k = (0.5, 0.5, 0.5): the conductivity mass is 1.1, and α uses ⟨√m⟩² = 1.3, over 2 bands. Summed over the polar modes, α is 3.03, and with a mean phonon of 65 meV the length √(ħ/2mω) is 6.8 Å. The polaron is bound by 204 meV, and its mass is 2.6. With the band's anisotropy, the coupling adds to the polaron's mass, to first order, as α = 4.04 would in a round band. The bands' mixing, which is left out, would make the polaron heavier. By direction and band, the masses run from about 0.56 to 11 or more, so one mass stands for them only roughly. Another valley at Γ, 0.11 eV further from the gap, is left out.", "Holes, at Γ: the conductivity mass is 14, and α uses ⟨√m⟩² = 9.8. Summed over the polar modes, α is 8.53, and with a mean phonon of 64 meV the length √(ħ/2mω) is 2.5 Å. The polaron is bound by 683 meV, and its mass is 670. The polaron's binding and mass count as no value, since so strongly coupled a carrier may well trap itself and hop, which a large polaron's model doesn't describe. Many carriers would lie further from the edge than the band was followed, so the conductivity mass and the polaron's mass are rough. Another valley at the zone-boundary point k = (0, 0, 0.5), 0.06 eV further from the gap, is left out.", "Each band within 0.12 eV of an edge is calculated out to 0.4 Å⁻¹ from it, and interpolated smoothly between the calculated directions. The conductivity mass is from the carriers' mean squared speed in those bands, by Boltzmann's weights. Their kT is set to two fifths of the phonons' energy, so that a parabolic band's current would be carried at that energy.", "For the coupling and the range of masses, a band is taken as a parabola in each direction, which understates α and the polaron's mass where it flattens further out. Where it doesn't reach the phonons' energy, the parabola is fitted where it comes nearest to that, and is rough. In the coupling, a split-off band counts by its Boltzmann factor at 300 K, or is left out if it's over 0.04 eV away and flat in some direction. A polaron's mass is the conductivity mass times the factor that Feynman's whole solution gives for the ellipsoid that best fits its band."]}, "run_times": {"this_property": ["r²SCAN DFPT Γ-point phonons, permittivity and Born charges with their ground state (26 atoms, 60 k-points, further k-points of its own for the field's response): 51 s on 16 vCPUs (Intel Xeon).", "r²SCAN single point with band energies, 4 runs (26 atoms, 48 k-points): from 6 s to 13 s (both of those: bands at 25 k-points) on 16 vCPUs (Intel Xeon), summing to 41 s.", "r²SCAN single point with band energies, 3 runs (26 atoms, 48 k-points): from 10 s (bands at 4 k-points) to 17 s (bands at 22 k-points) on 4 vCPUs (Intel Xeon), summing to 40 s.", "r²SCAN single point with band energies (26 atoms, 48 k-points, bands at 169 k-points): 53 s on 4 vCPUs (Intel Xeon).", "Together these used 31 vCPU-minutes."]}}